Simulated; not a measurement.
{"formula": "CaMg2MnS4", "space_group": "I4/mmm", "property": "Bader charges", "method": {"name": "r²SCAN, with Bader's analysis of the density", "program": "our DFT code", "known_error": "In our tests on over 100 crystals, our DFT code's and VASP's mean charges of an element differed by 0.01 e in the median, and by about 0.3 e at most, in perchlorates, where our DFT code's match a calculation with all the electrons."}, "notes": ["Sites are numbered by element in the order of the structure's list, and are given only where an element's atoms differ by 0.05 e or more.", "A Bader charge is not an oxidation state: in a salt it's usually smaller, and in an alloy it also counts how the atoms share the space.", "Our own script averages the atoms' charges, and gives any maximum of the density on a bond between two like atoms of a non-metal or metalloid to those atoms.", "The remaining notes are on the crystal's structure and ground state.", "r²SCAN can choose the wrong magnetic order, or give one to a crystal that really has none."], "caution": "The crystal's structure or ground state is in some doubt; see the notes after the results.", "values": {"mean_charges_e": {"Ca": 1.48, "Mg": 1.71, "Mn": 1.28, "S": -1.55}, "charges_of_unlike_sites_e": {"S1": -1.5, "S2": -1.59}, "mean_basin_volumes_Å3": {"Ca": 12.0, "Mg": 6.0, "Mn": 11.8, "S": 29.1}}, "structure": {"cell": {"a": 5.374, "c": 10.542}, "sites": [["Ca", "2a", 0, 0, 0], ["Mg", "4d", 0, 0.5, 0.25], ["Mn", "2b", 0, 0, 0.5], ["S", "4c", 0, 0.5, 0], ["S", "4e", 0, 0, 0.2623]], "relaxed_in": "r²SCAN", "starting_structure": "a calculated one from the Alexandria database"}, "ground_state": {"method": "r²SCAN", "program": "our DFT code", "energy_above_hull_meV_per_atom": 61, "magnetic_order": "antiferromagnetic"}, "notes_on_the_results": {"notes": ["The remaining notes are on the crystal's structure and ground state.", "Without a U, the gap in r²SCAN of a compound with moments on an open d shell can be several times too narrow."]}, "run_times": {"this_property": ["Our DFT code, r²SCAN single point with Bader charges (16 atoms, 128 k-points, spin-polarised): 15 s on 16 vCPUs (AMD EPYC)."]}}